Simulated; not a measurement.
{"formula": "ZrRhP", "space_group": "Pnma", "property": "Seebeck coefficient against doping and temperature", "of": {"carriers": "electrons"}, "method": {"name": "Boltzmann equation at a constant relaxation time, on r²SCAN's bands with spin–orbit coupling", "program": "The DFT code and BoltzTraP2 26.3.1", "known_error": "In our tests on six undoped semimetals at 300 K, it had the wrong sign in four, and missed the measured coefficients by 9 to 177 μV/K. In later tests with the DFT code on ScAs and WSi₂, whose bands overlap by over 1 eV, it had the right signs, and missed their small coefficients by up to 7 μV/K. Our only test on a doped crystal whose bands overlap by over 0.1 eV in r²SCAN was Cu₃SbSe₄, which is really a semiconductor, and there it missed measured coefficients by up to 340 μV/K."}, "notes": ["BoltzTraP2 interpolated the bands from 692 k-points that symmetry leaves distinct, and misses further points near the edges by about 3 meV.", "Each mass is that of one parabolic band with as many electrons and the same conductivity or Seebeck coefficient. Those are of the electrons alone, and count the undoped crystal's own among them.", "The values without an axis are for grains of all orientations side by side.", "While one sign of carrier conducts, the coefficient depends on how the relaxation time changes with energy, and not on its length. The second set of values has scattering in proportion to the density of states, which in doped crystals missed measurements by more, nearly always falling short, and sometimes had the wrong sign. Among undoped semimetals it had the measured sign in CoSi, NbP, NbAs, TaAs and ScAs, but on r²SCAN's bands not in Fe₂VAl.", "Doping only moves the Fermi level in the static crystal's bands, which is crude at 10²¹ per cm³. Phonon drag and polarons are left out, and whether the crystal can be so doped or so heated isn't calculated."], "caution": "Some of these results are doubtful; see the notes after them.", "values": {"net_doping_per_cm3": [1e+18, 1e+19, 1e+20, 1e+21], "seebeck_coefficient_microvolt_per_K": {"300 K": [22, 19, -15, -22], "600 K": [0, -2, -18, -43], "900 K": [-11, -12, -20, -54]}, "seebeck_coefficient_with_scattering_by_density_of_states_microvolt_per_K": {"300 K": [-57, -56, -44, 0], "600 K": [-52, -51, -45, 0], "900 K": [-46, -46, -42, -5]}, "seebeck_coefficient_by_axis_microvolt_per_K": {"a": {"300 K": [25, 22, -9, -15], "600 K": [9, 7, -8, -32], "900 K": [4, 3, -4, -39]}, "b": {"300 K": [37, 33, -11, -30], "600 K": [6, 4, -17, -56], "900 K": [-9, -10, -21, -66]}, "c": {"300 K": [8, 5, -24, -18], "600 K": [-15, -16, -28, -38], "900 K": [-27, -28, -34, -53]}}, "conductivity_over_relaxation_time_1e18_per_ohm_m_s": {"300 K": [18, 18, 18, 52], "600 K": [26, 26, 26, 50], "900 K": [34, 34, 34, 48]}, "conductivity_over_relaxation_time_by_axis_1e18_per_ohm_m_s": {"a": {"300 K": [18, 18, 18, 44], "600 K": [25, 25, 25, 42], "900 K": [32, 32, 32, 41]}, "b": {"300 K": [16, 16, 16, 58], "600 K": [25, 25, 26, 56], "900 K": [36, 36, 36, 54]}, "c": {"300 K": [19, 19, 20, 54], "600 K": [27, 27, 28, 51], "900 K": [34, 34, 35, 49]}}, "undoped_seebeck_coefficient_microvolt_per_K": {"300 K": 23, "600 K": 0, "900 K": -11}, "undoped_seebeck_coefficient_with_scattering_by_density_of_states_microvolt_per_K": {"300 K": -57, "600 K": -52, "900 K": -46}, "undoped_seebeck_coefficient_by_axis_microvolt_per_K": {"a": {"300 K": 25, "600 K": 9, "900 K": 4}, "b": {"300 K": 37, "600 K": 7, "900 K": -9}, "c": {"300 K": 8, "600 K": -14, "900 K": -27}}, "undoped_conductivity_over_relaxation_time_1e18_per_ohm_m_s": {"300 K": 18, "600 K": 26, "900 K": 34}, "undoped_conductivity_over_relaxation_time_by_axis_1e18_per_ohm_m_s": {"a": {"300 K": 18, "600 K": 25, "900 K": 32}, "b": {"300 K": 17, "600 K": 25, "900 K": 36}, "c": {"300 K": 19, "600 K": 27, "900 K": 34}}, "undoped_carriers_of_each_sign_per_cm3": {"300 K": 9.9e+19, "600 K": 2.1e+20, "900 K": 3.7e+20}, "fermi_level_above_the_conduction_band_bottom_eV": {"300 K": [0.14, 0.14, 0.17, 0.38], "600 K": [0.17, 0.17, 0.19, 0.37], "900 K": [0.2, 0.2, 0.21, 0.35]}, "conductivity_mass_in_electron_masses": {"300 K": [0.25, 0.25, 0.27, 0.54], "600 K": [0.33, 0.33, 0.35, 0.57], "900 K": [0.45, 0.45, 0.46, 0.64]}, "seebeck_mass_in_electron_masses": {"300 K": [0.61, 0.61, 0.68, 0.72], "600 K": [0.73, 0.73, 0.75, 0.77], "900 K": [0.79, 0.79, 0.8, 0.84]}, "highest_power_factor_over_relaxation_time_1e10_W_per_m_K2_s": {"300 K": 5.5, "600 K": 10, "900 K": 14}, "doping_at_that_power_factor_per_cm3": {"300 K": 3e+20, "600 K": 7e+20, "900 K": 1e+21}, "seebeck_coefficient_at_that_power_factor_microvolt_per_K": {"300 K": -44, "600 K": -51, "900 K": -54}, "overlap_of_these_bands_eV": 0.18}, "structure": {"cell": {"a": 6.517, "b": 3.799, "c": 7.407}, "sites": [["Zr", "4c", 0.0267, 0.25, 0.1807], ["Rh", "4c", 0.1436, 0.25, 0.5626], ["P", "4c", 0.2605, 0.25, 0.878]], "relaxed_in": "r²SCAN", "starting_structure": "a calculated one from the Materials Project"}, "ground_state": {"method": "r²SCAN", "program": "dft", "energy_above_hull_meV_per_atom": 0, "magnetic_order": "none"}, "notes_on_the_results": {"notes": ["The undoped crystal's own electrons and holes change the coefficient by 10 μV/K or more up to 10²⁰ per cm³ at 300 K, up to 10²⁰ at 600 K and up to 10²¹ at 900 K, and the second set's often at heavier doping and lower temperature too. Those values, of which some even have their sign reversed, hang on the overlap, and on giving electrons and holes the same relaxation time. r²SCAN can close a real gap. HSE06 gives these bands no gap.", "The bands have an overlap of 0.18 eV, against an overlap of 0.17 eV without spin–orbit coupling. A narrow gap or an overlap can change much with the method, and these results with it.", "Within 0.3 eV of their bottom, the conduction bands have minima at a point near k = (0.3, 0, 0.35) (4 valleys). Here k is in the reciprocal axes of the conventional cell. Valleys with a barrier of under 15 meV between them count as one.", "If the real crystal has a gap, even HSE06 may leave it too narrow or closed, since the structure was relaxed without one, which can move the bonds that set it.", "The undoped values hang on the overlap, and the coefficient above all on the assumption that electrons and holes have the same relaxation time. At 300 K the two sets disagree even in its sign, so the bands alone don't settle it.", "The highest power factor is sought among the dopings of 10¹⁷ to 10²¹ per cm³ that give the coefficient the carriers' own sign, and leave the Fermi level within 0.5 eV of the overlap. At 900 K it is still rising at one of those limits. At 300, 600 and 900 K its coefficient is under 100 μV/K in size, so the carriers' own conduction of heat would leave a poor thermoelectric.", "The remaining notes are on the crystal's structure and ground state.", "The ground state's bands, in r²SCAN, touch or overlap only slightly, and that functional can close a real gap."]}, "run_times": {"this_property": ["r²SCAN+SOC single point with band energies, 4 runs (12 atoms, 320 k-points): from 38 s (bands at 52 k-points) to 76 s (bands at 159 k-points) on 16 vCPUs (AMD EPYC), summing to 4.0 min.", "BoltzTraP2, band interpolation and Boltzmann transport (12 atoms, 10 bands, 692 irreducible k-points): 20 s on 4 vCPUs (Intel Xeon).", "BoltzTraP2, band interpolation and search for valleys (12 atoms, 10 bands, 692 irreducible k-points): 16 s on 4 vCPUs (Intel Xeon).", "Together these used 67 vCPU-minutes."]}}